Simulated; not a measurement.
{"formula": "BiCu5S4", "space_group": "Pmmn", "property": "refractive index and optical absorption", "method": {"name": "r²SCAN with spin–orbit coupling, by independent particles, with the shift that would give HSE06's gap without the coupling, and without excitons, local fields or phonons", "program": "dft", "known_error": "In our tests it missed 15 measured gaps of compounds of Tl, Pb or Bi by 0.4 eV on average, mostly too low, and eight refractive indices were 4% too high."}, "notes": ["Each transition is smeared by 0.1 eV, which limits how well an onset is placed.", "The onsets share the error of HSE06's gap. In our tests on 80 compounds of Cu or Ag, HSE06 missed the measured gap by 0.35 eV on average, and was usually too narrow.", "The remaining notes are on the crystal's structure and ground state.", "r²SCAN puts Cu's and Ag's filled d levels too high, so such a compound's gap is typically 0.6 to 1.1 eV too narrow, and can close."], "caution": "Some of these results are doubtful; see the notes after them.", "structure": {"origin_choice": 2, "cell": {"a": 7.63, "b": 9.546, "c": 5.088}, "sites": [["Bi", "2a", 0.25, 0.25, 0.1654], ["Cu", "2b", 0.25, 0.75, 0.7302], ["Cu", "8g", 0.0275, 0.0737, 0.7956], ["S", "4e", 0.25, 0.5482, 0.9893], ["S", "4f", 0.5028, 0.25, 0.5201]], "relaxed_in": "r²SCAN", "starting_structure": "a calculated one from the Alexandria database"}, "values": {"refractive_index_at_long_wavelengths": 4.47, "electronic_permittivity": 19.9, "refractive_index_at_589_nm": 3.15, "refractive_index_at_589_nm_by_polarisation": {"along a": 3.38, "along b": 2.77, "along c": 3.41}, "birefringence_at_long_wavelengths": 0.577, "birefringence_at_589_nm": 0.641, "abbe_number": null, "onset_of_direct_absorption_at_1_per_μm_eV": 0.66, "onset_above_band_gap_eV": 0.16, "onset_of_direct_absorption_at_10_per_μm_eV": 0.78, "direct_absorption_at_589_nm_per_μm": 38, "efficiency_of_an_ideal_solar_cell_0.5_μm_thick_by_direct_absorption_percent": 13.6}, "ground_state": {"method": "r²SCAN", "program": "dft", "energy_above_hull_meV_per_atom": 98, "magnetic_order": "none"}, "notes_on_the_results": {"notes": ["Every transition is moved up by 0.49 eV, which without the coupling would make the least direct gap 0.72 eV, as in HSE06. The coupling narrows r²SCAN's least direct gap by 0.06 eV, to 0.17 eV, which the shift makes 0.66 eV. It narrows r²SCAN's band gap by 0.05 eV, and the same change turns the 0.55 eV in HSE06 into 0.50 eV.", "The polarisations' onsets lie close together: their spread, from where one reaches 1 per μm to where all do, is 0.07 eV.", "Up to 8 eV, the mean ε₂, smoothed by 0.1 eV, has peaks of 18 at 1.0 eV and 7.5 at 6.6 eV.", "Light of 589 nm lies above the direct gap, so the index there is the real part of a complex one, which we haven't tested and which can change fast with the wavelength. The mean index doesn't rise from 656 nm to 486, where it is 3.34 and 3.10, so it has no Abbe number.", "Sunlight (AM1.5G) offers 66.7 mA/cm² above the band gap of 0.50 eV, of which a film 500 nm thick on a mirror, with no reflection at its front, absorbs 61.1 by direct transitions. With only the radiative loss of a perfect absorber with that gap, a film's efficiency would be 13.6%. That is as uncertain as the absorption near the edge.", "Without the coupling, by the same functional and shift, absorption would reach 1 per μm at 0.72 eV, which is 0.17 eV above its band gap of 0.55 eV; the spread between polarisations would be 0.17 eV; at 589 nm the absorption would be 32 per μm and the index 3.70; a film's efficiency would be 15.6%.", "The shift exceeds the unshifted direct gap with the coupling, so the strength of the absorption near the edge is uncertain.", "The remaining notes are on the crystal's structure and ground state.", "Spin–orbit coupling takes the ground state's density of states at the Fermi level from 0.00 to 0.04 per eV per atom."]}, "run_times": {"this_property": ["r²SCAN single point (20 atoms, 45 k-points): 17 s on 4 vCPUs (Intel Xeon).", "HSE06 single point with band energies, 3 runs (20 atoms, 54 k-points): from 78 s (bands at 14 k-points) to 2.0 min (bands at 15 k-points) on 16 vCPUs (Intel Xeon), summing to 4.9 min.", "HSE06 single point (20 atoms, 54 k-points): 35 s on 16 vCPUs (AMD EPYC).", "r²SCAN+SOC single point with band energies (20 atoms, 54 k-points, with a search for the band edges over many further k-points): 89 s on 16 vCPUs (Intel Xeon).", "r²SCAN+SOC ground state and band symmetries (20 atoms, 96 k-points): 11 min on 16 vCPUs (Intel Xeon).", "r²SCAN+SOC single point with independent-particle optics (20 atoms, 128 k-points, 1,024-point k-mesh for the optics, 414 bands): 21 min on 16 vCPUs (Intel Xeon).", "r²SCAN single point with independent-particle optics (20 atoms, 128 k-points, 1,024-point k-mesh for the optics, 207 bands): 82 s on 16 vCPUs (AMD EPYC).", "r²SCAN single point with independent-particle optics (20 atoms, 90 k-points, 45-point k-mesh for the optics, 207 bands, k·p interpolation between the k-points): 95 s on 4 vCPUs (Intel Xeon).", "Together these used 11 vCPU-hours."]}}